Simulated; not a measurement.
{"material": "β-Ga₂O₃/β-Al₀.₅In₀.₂₅Ga₁.₂₅O₃ on β-Ga₂O₃(001)", "family": "junctions of β-Ga₂O₃'s alloys", "design": {"substrate": "beta-Ga2O3", "face": "001", "first": "beta-Ga2O3", "second": "beta-Al0.5In0.25Ga1.25O3"}, "junction": "β-Ga₂O₃/β-Al₀.₅In₀.₂₅Ga₁.₂₅O₃ on β-Ga₂O₃(001)", "structure": "β-gallia", "substrate": "β-Ga₂O₃", "face": "(001)", "method": {"program": "dft", "version": "0.2.0 for most permittivities and relaxations of superlattices", "settings": "PAW at 520 eV. Each layer is relaxed in r²SCAN as a strained bulk crystal. Its band edges are those of a dielectric-dependent hybrid, which is PBE0 with its share of exact exchange set once to the inverse of the layer's electronic permittivity in r²SCAN. r²SCAN adds the shifts from a finer k-mesh and from spin–orbit coupling. The potentials at the atoms of an r²SCAN superlattice line up the two layers, whose middles are held while the interfaces relax, and the barriers are the mean of its two interfaces'."}, "check_against_measurements": {"summary": "The barrier for electrons was compared with 10 measured junctions of β-(Al,Ga)₂O₃ on β-Ga₂O₃ (Bhuiyan et al., 2020, 2021 and 2023; Wakabayashi et al., 2018), each a valence offset from photoemission plus measured gaps, with up to 52% Al, which was rounded to eighths. Its mean error was 0.07 eV in a value and 0.12 eV in a change between two junctions, but nine of the ten come from one laboratory and are uncertain by 0.15 to 0.2 eV, and four are on (100), which isn't offered here since its calculated value depends by up to 0.2 eV on where the alloy's cell is cut. The barrier for holes, on which the type of alignment rests, failed its check, and the face's effect, alloys with In or more Al, other substrates and the gaps are unchecked.", "properties": {"barrier for electrons": {"bar": "met", "least_change_taken_as_resolved": "0.2 eV"}}, "failed": {"barrier for holes": "an error in a change of 0.133 eV, against a bar of 0.06 and 0.125 for predicting no change"}}, "warnings": "An alloy is one small ordered cell, the interfaces are undoped, and the atoms don't vibrate. Whether a layer could be grown, or would relax its strain, separate or take another structure, is untested.", "definitions": "The barrier for electrons is the second layer's conduction edge less the first's, and that for holes is the first's valence edge less the second's. Of the four methods, the last is the result, and the only one that the check against measurements speaks of. The substrate only sets the lattice in the plane. Strain is positive under tension, against a lattice that in an alloy is interpolated linearly between calculated ones.", "barriers_from_the_first_layer_into_the_second_eV": {"r²SCAN": {"electrons": 0.181, "holes": -0.153}, "HSE06": {"electrons": 0.137, "holes": -0.155}, "dielectric-dependent hybrid": {"electrons": 0.185, "holes": -0.067}, "that hybrid with spin–orbit coupling": {"electrons": 0.185, "holes": -0.067}}, "calculated_alignment": "between straddling and staggered, as one barrier is under 0.1 eV", "layers": [{"material": "β-Ga₂O₃", "is_an_ordered_model_of_an_alloy": false, "strains_along_the_cell_vectors_in_the_plane_percent": [0.0, 0.0], "principal_strains_in_the_plane_percent": [0.0, 0.0], "strain_along_the_growth_percent": -0.01, "mean_bonds_A": {"Ga–O": 1.998, "Ga–O in tetrahedra": 1.844}, "electronic_permittivity_r2scan": 3.77, "share_of_exact_exchange": 0.265, "orbitals_of_the_edges_r2scan": {"valence": {"O 2p": 0.986, "Ga 4p": 0.005, "Ga 3d": 0.007}, "conduction": {"O 2s": 0.318, "O 2p": 0.009, "Ga 4s": 0.66, "Ga 4p": 0.012}}, "gap_eV": {"r²SCAN": 3.023, "HSE06": 4.17, "dielectric-dependent hybrid": 5.04, "that hybrid with spin–orbit coupling": 5.041}, "structure_before_relaxing_A": {"symbols": ["O", "O", "O", "O", "O", "O", "O", "O", "O", "O", "O", "O", "Ga", "Ga", "Ga", "Ga", "Ga", "Ga", "Ga", "Ga"], "cell": [[12.254, 0.0, 0.0], [0.0, 3.039, 0.0], [-1.386625, 0.0, 5.641077]], "positions": [[1.869381, 0.0, 0.620518], [7.996381, 1.5195, 0.620518], [5.721621, 0.0, 1.449757], [11.848621, 1.5195, 1.449757], [9.528103, 0.0, 2.465151], [3.401103, 1.5195, 2.465151], [1.339272, 0.0, 3.175926], [7.466272, 1.5195, 3.175926], [5.145753, 0.0, 4.19132], [-0.981247, 1.5195, 4.19132], [8.997993, 0.0, 5.020559], [2.870993, 1.5195, 5.020559], [7.65224, 0.0, 1.771298], [1.52524, 1.5195, 1.771298], [3.215135, 0.0, 3.869779], [9.342135, 1.5195, 3.869779], [10.866882, 0.0, 1.156421], [4.739882, 1.5195, 1.156421], [0.000493, 0.0, 4.484656], [6.127493, 1.5195, 4.484656]]}, "structure_after_relaxing_A": {"symbols": ["O", "O", "O", "O", "O", "O", "O", "O", "O", "O", "O", "O", "Ga", "Ga", "Ga", "Ga", "Ga", "Ga", "Ga", "Ga"], "cell": [[12.254, 0.0, 0.0], [0.0, 3.039, 0.0], [-1.386338, 0.0, 5.640738]], "positions": [[1.861229, -0.0, 0.615715], [7.988229, 1.5195, 0.615715], [5.726313, -0.0, 1.445238], [11.853313, 1.5195, 1.445238], [9.524832, -0.0, 2.462098], [3.397832, 1.5195, 2.462098], [1.34283, -0.0, 3.178639], [7.46983, 1.5195, 3.178639], [5.141349, -0.0, 4.1955], [-0.985651, 1.5195, 4.1955], [9.006433, -0.0, 5.025023], [2.879433, 1.5195, 5.025023], [7.636168, -0.0, 1.773907], [1.509168, 1.5195, 1.773907], [3.231494, -0.0, 3.866831], [9.358494, 1.5195, 3.866831], [10.86025, -0.0, 1.157464], [4.73325, 1.5195, 1.157464], [0.007411, -0.0, 4.483274], [6.134411, 1.5195, 4.483274]]}}, {"material": "β-Al₀.₅In₀.₂₅Ga₁.₂₅O₃", "is_an_ordered_model_of_an_alloy": true, "strains_along_the_cell_vectors_in_the_plane_percent": [-0.57, -0.49], "principal_strains_in_the_plane_percent": [-0.57, -0.49], "strain_along_the_growth_percent": 0.54, "mean_bonds_A": {"In–O": 2.132, "Al–O": 1.954, "Ga–O": 1.995, "Ga–O in tetrahedra": 1.845}, "electronic_permittivity_r2scan": 3.6, "share_of_exact_exchange": 0.278, "orbitals_of_the_edges_r2scan": {"valence": {"O 2p": 0.982, "Ga 3d": 0.009}, "conduction": {"O 2s": 0.294, "O 2p": 0.065, "In 5s": 0.137, "Al 3s": 0.076, "Ga 4s": 0.414, "Ga 4p": 0.009}}, "gap_eV": {"r²SCAN": 3.051, "HSE06": 4.152, "dielectric-dependent hybrid": 5.158, "that hybrid with spin–orbit coupling": 5.159}, "structure_before_relaxing_A": {"symbols": ["O", "O", "O", "O", "O", "O", "O", "O", "O", "O", "O", "O", "In", "Al", "Ga", "Al", "Ga", "Ga", "Ga", "Ga"], "cell": [[12.254, 0.0, 0.0], [0.0, 3.039, 0.0], [-1.350097, 0.0, 5.674144]], "positions": [[1.873399, 0.0, 0.624156], [8.000399, 1.5195, 0.624156], [5.731009, 0.0, 1.458255], [11.858009, 1.5195, 1.458255], [9.544065, 0.0, 2.479601], [3.417065, 1.5195, 2.479601], [1.359837, 0.0, 3.194543], [7.486837, 1.5195, 3.194543], [5.172894, 0.0, 4.215889], [-0.954106, 1.5195, 4.215889], [9.030503, 0.0, 5.049988], [2.903503, 1.5195, 5.049988], [7.663709, 0.0, 1.781681], [1.536709, 1.5195, 1.781681], [3.240193, 0.0, 3.892463], [9.367193, 1.5195, 3.892463], [10.87437, 0.0, 1.163199], [4.74737, 1.5195, 1.163199], [0.029533, 0.0, 4.510944], [6.156533, 1.5195, 4.510944]]}, "structure_after_relaxing_A": {"symbols": ["O", "O", "O", "O", "O", "O", "O", "O", "O", "O", "O", "O", "In", "Al", "Ga", "Al", "Ga", "Ga", "Ga", "Ga"], "cell": [[12.254, 0.0, 0.0], [0.0, 3.039, 0.0], [-1.357495, 0.0, 5.686723]], "positions": [[1.833737, -0.0, 0.675448], [8.086877, 1.5195, 0.486516], [5.567085, -0.0, 1.373187], [11.932303, 1.5195, 1.487294], [9.687094, 0.0, 2.614732], [3.297608, 1.5195, 2.429981], [1.309746, -0.0, 3.155807], [7.592457, 1.5195, 3.369727], [5.117476, -0.0, 4.146553], [-0.941034, 1.5195, 4.277917], [9.189158, 0.0, 5.091398], [2.829021, 1.5195, 4.983509], [7.647793, 0.0, 1.826284], [1.483876, 1.5195, 1.797271], [3.184284, -0.0, 3.826205], [9.480741, 1.5195, 3.991919], [10.934995, -0.0, 1.208879], [4.576566, 1.5195, 1.082319], [0.049668, -0.0, 4.56058], [6.105603, 1.5195, 4.481702]]}}], "superlattice": {"thicknesses_A": {"β-Al₀.₅In₀.₂₅Ga₁.₂₅O₃": 14.2, "β-Ga₂O₃": 14.1}, "atoms_held": [1, 4, 7, 10, 13, 16, 19, 21, 23, 25, 26, 28, 31, 34, 37, 39, 41, 44, 46, 48, 51, 53, 54, 56, 58, 60, 63, 66, 69, 72, 75, 78, 80, 82, 85, 88, 91, 93, 95, 98], "structure_before_relaxing_A": {"symbols": ["O", "O", "O", "O", "O", "O", "O", "O", "O", "O", "O", "O", "O", "O", "O", "O", "O", "O", "O", "O", "O", "O", "O", "O", "O", "O", "O", "O", "O", "O", "In", "In", "In", "Al", "Al", "Al", "Ga", "Ga", "Al", "Al", "Ga", "Ga", "Ga", "Ga", "Ga", "Ga", "Ga", "Ga", "Ga", "Ga", "O", "O", "O", "O", "O", "O", "O", "O", "O", "O", "O", "O", "O", "O", "O", "O", "O", "O", "O", "O", "O", "O", "O", "O", "O", "O", "O", "O", "O", "O", "Ga", "Ga", "Ga", "Ga", "Ga", "Ga", "Ga", "Ga", "Ga", "Ga", "Ga", "Ga", "Ga", "Ga", "Ga", "Ga", "Ga", "Ga", "Ga", "Ga"], "cell": [[12.254, 0.0, 0.0], [0.0, 3.039, 0.0], [5.394417, 0.0, 28.318652]], "positions": [[1.833737, 0.0, 0.675448], [12.730242, 0.0, 6.362171], [11.372747, 0.0, 12.048894], [8.086877, 1.5195, 0.486516], [6.729382, 1.5195, 6.173239], [5.371887, 1.5195, 11.859962], [5.567085, 0.0, 1.373187], [4.20959, 0.0, 7.05991], [2.852095, 0.0, 12.746633], [11.932303, 1.5195, 1.487294], [10.574808, 1.5195, 7.174017], [9.217313, 1.5195, 12.86074], [9.687094, 0.0, 2.614732], [8.329599, 0.0, 8.301455], [6.972104, 0.0, 13.988178], [3.297608, 1.5195, 2.429981], [1.940113, 1.5195, 8.116704], [12.836618, 1.5195, 13.803427], [1.309746, 0.0, 3.155807], [12.206251, 0.0, 8.84253], [7.592457, 1.5195, 3.369727], [6.234962, 1.5195, 9.05645], [5.117476, 0.0, 4.146553], [3.759981, 0.0, 9.833276], [11.312966, 1.5195, 4.277917], [9.955471, 1.5195, 9.96464], [9.189158, 0.0, 5.091398], [7.831663, 0.0, 10.778121], [2.829021, 1.5195, 4.983509], [13.725526, 1.5195, 10.670232], [7.647793, 0.0, 1.826284], [6.290298, 0.0, 7.513007], [4.932803, 0.0, 13.19973], [1.483876, 1.5195, 1.797271], [12.380381, 1.5195, 7.483994], [11.022886, 1.5195, 13.170717], [3.184284, 0.0, 3.826205], [1.826789, 0.0, 9.512928], [9.480741, 1.5195, 3.991919], [8.123246, 1.5195, 9.678642], [10.934995, 0.0, 1.208879], [9.5775, 0.0, 6.895602], [8.220005, 0.0, 12.582325], [4.576566, 1.5195, 1.082319], [3.219071, 1.5195, 6.769042], [14.115576, 1.5195, 12.455765], [12.303668, 0.0, 4.56058], [10.946173, 0.0, 10.247303], [6.105603, 1.5195, 4.481702], [4.748108, 1.5195, 10.168425], [10.028323, 0.0, 17.652892], [8.641985, 0.0, 23.29363], [3.901323, 1.5195, 17.652892], [14.768985, 1.5195, 23.29363], [13.893407, 0.0, 18.482415], [12.507069, 0.0, 24.123153], [7.766407, 1.5195, 18.482415], [6.380069, 1.5195, 24.123153], [5.437926, 0.0, 19.499275], [16.305588, 0.0, 25.140013], [11.564926, 1.5195, 19.499275], [10.178588, 1.5195, 25.140013], [10.896262, 0.0, 14.575078], [9.509924, 0.0, 20.215816], [8.123586, 0.0, 25.856554], [4.769262, 1.5195, 14.575078], [15.636924, 1.5195, 20.215816], [14.250586, 1.5195, 25.856554], [14.694781, 0.0, 15.591939], [13.308443, 0.0, 21.232677], [11.922105, 0.0, 26.873415], [8.567781, 1.5195, 15.591939], [7.181443, 1.5195, 21.232677], [5.795105, 1.5195, 26.873415], [6.305865, 0.0, 16.421462], [4.919527, 0.0, 22.0622], [15.787189, 0.0, 27.702938], [12.432865, 1.5195, 16.421462], [11.046527, 1.5195, 22.0622], [9.660189, 1.5195, 27.702938], [15.803262, 0.0, 18.811084], [14.416924, 0.0, 24.451822], [9.676262, 1.5195, 18.811084], [8.289924, 1.5195, 24.451822], [12.784926, 0.0, 15.26327], [11.398588, 0.0, 20.904008], [10.01225, 0.0, 26.544746], [6.657926, 1.5195, 15.26327], [5.271588, 1.5195, 20.904008], [16.13925, 1.5195, 26.544746], [6.773344, 0.0, 18.194641], [5.387006, 0.0, 23.835379], [12.900344, 1.5195, 18.194641], [11.514006, 1.5195, 23.835379], [9.560843, 0.0, 15.879713], [8.174505, 0.0, 21.520451], [6.788167, 0.0, 27.161189], [3.433843, 1.5195, 15.879713], [14.301505, 1.5195, 21.520451], [12.915167, 1.5195, 27.161189]]}, "structure_after_relaxing_A": {"symbols": ["O", "O", "O", "O", "O", "O", "O", "O", "O", "O", "O", "O", "O", "O", "O", "O", "O", "O", "O", "O", "O", "O", "O", "O", "O", "O", "O", "O", "O", "O", "In", "In", "In", "Al", "Al", "Al", "Ga", "Ga", "Al", "Al", "Ga", "Ga", "Ga", "Ga", "Ga", "Ga", "Ga", "Ga", "Ga", "Ga", "O", "O", "O", "O", "O", "O", "O", "O", "O", "O", "O", "O", "O", "O", "O", "O", "O", "O", "O", "O", "O", "O", "O", "O", "O", "O", "O", "O", "O", "O", "Ga", "Ga", "Ga", "Ga", "Ga", "Ga", "Ga", "Ga", "Ga", "Ga", "Ga", "Ga", "Ga", "Ga", "Ga", "Ga", "Ga", "Ga", "Ga", "Ga"], "cell": [[12.254, 0.0, 0.0], [0.0, 3.039, 0.0], [5.394417, 0.0, 28.318652]], "positions": [[1.82789, 0.0, 0.690895], [12.730242, 0.0, 6.362171], [11.387154, -0.0, 12.04611], [8.120817, 1.5195, 0.470115], [6.729382, 1.5195, 6.173239], [5.355691, 1.5195, 11.848986], [5.574671, 0.0, 1.415342], [4.20959, 0.0, 7.05991], [2.81272, -0.0, 12.728926], [11.932014, 1.5195, 1.473857], [10.574808, 1.5195, 7.174017], [9.232717, 1.5195, 12.863234], [9.68858, 0.0, 2.623715], [8.329599, 0.0, 8.301455], [6.942768, -0.0, 13.907683], [3.296168, 1.5195, 2.440644], [1.940113, 1.5195, 8.116704], [12.837277, 1.5195, 13.825378], [1.306265, 0.0, 3.158022], [12.206251, 0.0, 8.84253], [7.591524, 1.5195, 3.362936], [6.234962, 1.5195, 9.05645], [5.113059, 0.0, 4.163796], [3.759981, 0.0, 9.833276], [11.312505, 1.5195, 4.275992], [9.955471, 1.5195, 9.96464], [9.189158, 0.0, 5.091398], [7.834359, -0.0, 10.769203], [2.829021, 1.5195, 4.983509], [13.710638, 1.5195, 10.662838], [7.660543, -0.0, 1.80557], [6.290298, 0.0, 7.513007], [4.877948, -0.0, 13.171426], [1.483612, 1.5195, 1.807431], [12.380381, 1.5195, 7.483994], [11.04415, 1.5195, 13.169267], [3.186635, 0.0, 3.830873], [1.826789, 0.0, 9.512928], [9.474718, 1.5195, 3.992962], [8.123246, 1.5195, 9.678642], [10.92976, 0.0, 1.222736], [9.5775, 0.0, 6.895602], [8.236994, -0.0, 12.558414], [4.593136, 1.5195, 1.110282], [3.219071, 1.5195, 6.769042], [14.084937, 1.5195, 12.451249], [12.303668, 0.0, 4.56058], [10.950447, -0.0, 10.242286], [6.105603, 1.5195, 4.481702], [4.744815, 1.5195, 10.157504], [10.053424, 0.0, 17.662489], [8.641985, 0.0, 23.29363], [3.882571, 1.5195, 17.658976], [14.768985, 1.5195, 23.29363], [13.893407, 0.0, 18.482415], [12.512017, 0.0, 24.133421], [7.766407, 1.5195, 18.482415], [6.37567, 1.5195, 24.104859], [5.437926, 0.0, 19.499275], [16.319228, 0.0, 25.156455], [11.564926, 1.5195, 19.499275], [10.169806, 1.5195, 25.124109], [10.872909, -0.0, 14.527064], [9.509924, 0.0, 20.215816], [8.103323, -0.0, 25.84414], [4.775921, 1.5195, 14.701382], [15.636924, 1.5195, 20.215816], [14.273033, 1.5195, 25.846571], [14.658104, -0.0, 15.547344], [13.308443, 0.0, 21.232677], [11.882147, -0.0, 26.862215], [8.611905, 1.5195, 15.635085], [7.181443, 1.5195, 21.232677], [5.833838, 1.5195, 26.883947], [6.343711, 0.0, 16.441242], [4.919527, 0.0, 22.0622], [15.86586, 0.0, 27.750375], [12.422169, 1.5195, 16.409776], [11.046527, 1.5195, 22.0622], [9.581697, 1.5195, 27.653589], [15.803262, 0.0, 18.811084], [14.440615, 0.0, 24.454932], [9.676262, 1.5195, 18.811084], [8.270378, 1.5195, 24.449754], [12.738689, -0.0, 15.235724], [11.398588, 0.0, 20.904008], [9.980558, -0.0, 26.508817], [6.722475, 1.5195, 15.306052], [5.271588, 1.5195, 20.904008], [16.171431, 1.5195, 26.587448], [6.781646, 0.0, 18.211506], [5.387006, 0.0, 23.835379], [12.891741, 1.5195, 18.191428], [11.514006, 1.5195, 23.835379], [9.597181, 0.0, 15.885715], [8.174505, 0.0, 21.520451], [6.812925, 0.0, 27.214134], [3.373507, 1.5195, 15.9117], [14.301505, 1.5195, 21.520451], [12.894487, 1.5195, 27.084043]]}}, "run_times": ["r²SCAN relaxation of a strained layer in the DFT code (20 atoms): 25 s on 16 vCPUs (AMD EPYC).", "r²SCAN bands and permittivity of a strained layer in the DFT code (20 atoms): 334 s on 16 vCPUs (AMD EPYC).", "r²SCAN, HSE06, dielectric-dependent hybrid and spin–orbit levels of a strained layer in the DFT code (20 atoms): 135 s on 16 vCPUs (Intel Xeon).", "r²SCAN relaxation of a strained layer in the DFT code (20 atoms): 33 s on 16 vCPUs (AMD EPYC).", "r²SCAN bands and permittivity of a strained layer in the DFT code (20 atoms): 156 s on 16 vCPUs (AMD EPYC).", "r²SCAN, HSE06, dielectric-dependent hybrid and spin–orbit levels of a strained layer in the DFT code (20 atoms): 87 s on 16 vCPUs (AMD EPYC).", "r²SCAN relaxation of the superlattice (100 atoms): 153 s on 16 vCPUs (Intel Xeon)."]}